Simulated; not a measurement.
{"material": "amorphous SiO₂/largely crystalline HfO₂ with an oxide layer of 75% V and 25% La", "family": "dipole layers between amorphous silica and largely crystalline hafnia", "design": {"dopant": "La", "codopant": "V", "share": 75}, "added_cations_1e14_per_cm2": {"La": 1.81, "V": 5.44}, "method": "Learned potentials made this structure. NEP89 quenched the two films, and PET-MAD relaxed them, and then, with every mass set to 25 u, melted the middle of the stack at 5000 K, held it at 3200 K for 4.5 ps, cooled it to 1400 K in 9 ps and then to 100 K, and relaxed it. r²SCAN at 500 eV (PAW, Γ point, dipole correction) then relaxed it for up to 12 steps, towards 0.12 eV/Å. Atoms tagged 0 stayed where the potentials put them, and those tagged 2 moved as one body. The undoped stacks' and crystalline oxides' values were calculated beforehand in the DFT code, with the same PAW files. A threshold shift is the vacuum step of a blank, which is the same stack with a layer of HfO₂, less this stack's.", "check_against_measurements": "This method missed its check: for six elements, differences between mean shifts were 0.32 V off, where 0.25 was allowed and predicting no change gives 0.44. That supports a large change's direction, and not its size. The other quantities are unchecked. No measured shift was compared for V.", "limits": "There is no silicon channel, gate metal or fixed charge, and the layer was put at the interface by hand. The potentials have no explicit long-range electrostatics. PET-MAD's energies favour large dipoles more than r²SCAN's do, so it probably exaggerates differences between layers. The slab's free faces can set its gap. The melt's height is fixed by an assumed volume for each oxide, which the added thickness mostly repeats.", "note": "This is one small glass. Its step scatters from glass to glass by 0.6 to 1.2 V, depending on the layer, so only the mean of many is a prediction. A state's shares are as the DFT code divides it among the atoms, and another division would give other shares.", "zero_of_the_shifts": "The blank only adds HfO₂ to HfO₂, which should shift nothing, yet its vacuum step lies 0.26 ± 0.05 V from that of the stack with no layer, for an unknown cause. So the zero of these shifts is unsure by about that much, and those from the blank were mostly more negative than the measured ones.", "threshold_shift_of_all_cells_V": {"mean": -0.343, "standard_error": 0.073, "cells": 127, "mean_from_the_stack_with_no_layer": -0.077}, "r2SCAN": {"vacuum_step_hafnia_less_silica_eV": 0.838, "slab_gap_eV": 0.823, "highest_filled_state_shares": {"O": 0.95, "Si": 0.0, "Hf": 0.05, "V": 0.0, "La": 0.0}, "lowest_empty_state_shares": {"O": 0.24, "Si": 0.01, "Hf": 0.0, "V": 0.74, "La": 0.01}, "threshold_shift_V": -1.292, "largest_force_left_eV_per_angstrom": 0.098, "dopants": {"La": {"effective_coordination_number": 5.25, "oxygen_bond_angstrom": 2.445, "share_of_its_oxygens_on_Si": 0.22, "share_of_its_oxygens_on_Hf": 0.33}, "V": {"effective_coordination_number": 3.9, "oxygen_bond_angstrom": 1.722, "share_of_its_oxygens_on_Si": 0.22, "share_of_its_oxygens_on_Hf": 0.52}}, "Si_O_Si_bridges": 44, "oxygens_on_one_Si": 8, "O_O_bonds": 0}, "structure_from_the_learned_potentials": {"cell_angstrom": [10.5, 10.5, 30.0], "elements": "O O Si Si Si O O O Si O O Si O O Si O Si O Si Si O O O O O Si O Si O O O O Si O Si Si O O Si O O O O Si O O O O O O Si O O Si O O O O O O Si O Si O Si Si O O O Si Si O O O O O O O Hf O O Hf O Hf O Hf Hf O Hf O Hf Hf O O Hf O O O Hf O O O O O O Hf O O Hf O O Hf O O Hf O Hf O Hf O Hf Hf Hf O Hf O Hf O O O Hf O O O O O O O O O Hf O O Hf V O O O O O O O O O V O O O V V O La O O O V O V O La", "tags": "11100011100110011011101000011110000000100010011110101111001111101011100022111121112122111221121122212221122111211111211112212211121212112211111211111111111111111111111111", "positions_angstrom": [[3.755, 8.372, 14.592], [9.406, 0.765, 10.676], [0.566, 6.446, 10.775], [5.177, 0.056, 6.862], [10.236, 8.836, 7.248], [8.065, 0.122, 8.561], [2.844, 3.681, 12.324], [1.306, 10.348, 10.507], [6.525, 2.748, 11.36], [1.141, 4.42, 7.642], [4.697, 5.555, 5.682], [1.509, 3.442, 11.431], [4.4, 0.294, 13.54], [2.021, 5.082, 5.277], [1.091, 3.98, 6.075], [1.319, 7.729, 11.341], [4.051, 9.247, 13.228], [6.965, 6.523, 6.825], [9.031, 10.013, 9.7], [4.732, 4.025, 9.26], [0.986, 6.37, 9.228], [5.476, 10.496, 8.425], [7.953, 6.801, 9.19], [4.266, 1.364, 6.463], [8.49, 2.088, 6.832], [3.159, 6.142, 5.807], [2.283, 10.496, 5.492], [5.013, 1.065, 9.528], [0.973, 4.987, 11.355], [1.819, 2.478, 10.168], [5.664, 3.941, 10.627], [9.384, 10.019, 6.452], [2.674, 8.983, 6.005], [4.204, 9.258, 6.583], [2.622, 1.268, 6.475], [8.585, 3.684, 6.489], [8.774, 4.814, 7.669], [2.877, 6.382, 7.394], [2.192, 0.948, 9.692], [6.706, 0.15, 6.256], [2.934, 7.616, 5.123], [1.292, 8.655, 6.837], [0.082, 9.517, 12.839], [8.154, 0.487, 6.983], [1.854, 2.555, 5.897], [8.32, 8.915, 10.673], [3.26, 4.772, 9.396], [9.433, 10.074, 19.66], [4.538, 2.474, 8.869], [9.471, 7.399, 7.055], [3.593, 4.804, 13.278], [7.084, 4.106, 5.898], [6.988, 6.787, 11.666], [9.303, 1.92, 11.798], [6.188, 1.348, 10.59], [5.194, 8.375, 12.524], [10.009, 3.853, 5.642], [5.543, 4.683, 8.045], [2.698, 9.442, 12.467], [9.522, 6.586, 11.229], [8.155, 7.297, 10.698], [4.719, 5.746, 12.577], [1.268, 9.298, 11.778], [2.164, 1.002, 8.035], [5.862, 6.898, 12.832], [2.068, 5.464, 8.458], [0.2, 2.725, 12.099], [3.668, 0.532, 10.232], [6.129, 2.473, 12.923], [8.352, 6.4, 7.688], [6.032, 5.204, 6.572], [10.206, 9.215, 8.829], [9.379, 3.357, 23.232], [1.873, 10.217, 22.613], [10.165, 1.675, 21.139], [7.904, 1.978, 15.968], [7.375, 7.967, 17.222], [8.331, 5.346, 17.618], [3.316, 8.618, 23.062], [1.453, 6.474, 18.724], [7.726, 4.418, 21.383], [7.888, 8.632, 19.076], [9.958, 8.701, 24.877], [5.968, 3.654, 22.168], [1.904, 1.622, 24.538], [3.085, 1.581, 22.875], [7.171, 6.304, 16.167], [4.999, 5.714, 22.083], [9.978, 6.487, 17.614], [4.133, 3.399, 23.028], [8.69, 1.438, 23.027], [0.691, 10.361, 20.77], [0.584, 8.479, 20.945], [6.814, 4.773, 23.772], [6.013, 0.194, 21.969], [1.134, 10.305, 15.975], [9.77, 7.051, 22.991], [7.216, 7.764, 24.803], [5.941, 6.637, 23.852], [6.418, 9.178, 20.437], [9.884, 10.192, 22.737], [1.508, 3.573, 22.738], [1.985, 8.669, 24.692], [6.744, 2.118, 23.129], [8.362, 4.162, 14.238], [0.63, 6.944, 24.452], [1.727, 6.833, 22.753], [1.59, 10.174, 18.814], [5.355, 7.344, 20.838], [2.522, 4.86, 20.91], [1.896, 5.048, 24.761], [6.422, 1.58, 17.384], [10.392, 2.878, 15.095], [5.221, 1.916, 15.673], [8.773, 1.542, 19.461], [3.339, 7.9, 21.168], [8.723, 5.261, 22.993], [6.796, 6.64, 19.58], [0.655, 3.474, 20.799], [4.575, 2.297, 18.094], [1.139, 6.672, 20.802], [3.027, 5.194, 23.053], [0.516, 3.406, 24.432], [5.522, 4.032, 20.117], [8.386, 8.56, 23.398], [9.9, 1.44, 24.72], [4.216, 3.782, 16.466], [10.347, 5.256, 21.353], [6.474, 6.812, 14.315], [7.383, 10.354, 23.396], [3.782, 3.048, 19.825], [9.92, 5.231, 24.773], [3.325, 5.917, 16.231], [5.4, 8.409, 22.615], [7.419, 6.996, 22.353], [10.29, 1.87, 17.68], [3.946, 6.784, 24.113], [4.311, 0.041, 23.3], [2.298, 1.851, 20.949], [7.63, 1.156, 21.026], [7.49, 4.681, 19.425], [4.832, 1.74, 21.188], [9.367, 7.2, 19.329], [0.692, 10.29, 24.326], [1.326, 9.376, 17.337], [8.884, 1.411, 13.299], [2.455, 5.868, 13.849], [0.435, 4.819, 16.81], [2.518, 8.08, 16.947], [2.256, 2.802, 16.49], [9.426, 3.571, 19.594], [4.227, 7.173, 18.882], [9.166, 6.709, 15.556], [5.898, 4.805, 16.667], [5.719, 1.231, 14.143], [8.137, 2.967, 11.301], [7.292, 2.78, 18.588], [10.301, 8.553, 17.204], [3.104, 6.344, 18.05], [0.879, 3.116, 17.395], [1.017, 7.558, 14.894], [0.02, 5.192, 14.414], [1.635, 3.282, 18.972], [4.142, 3.975, 14.502], [6.827, 0.101, 14.434], [8.805, 2.604, 14.678], [3.563, 4.71, 18.304], [2.621, 7.228, 15.185], [7.391, 0.127, 18.212], [9.697, 9.299, 14.875]]}, "structure_after_r2SCAN": {"cell_angstrom": [10.5, 10.5, 30.0], "elements": "O O Si Si Si O O O Si O O Si O O Si O Si O Si Si O O O O O Si O Si O O O O Si O Si Si O O Si O O O O Si O O O O O O Si O O Si O O O O O O Si O Si O Si Si O O O Si Si O O O O O O O Hf O O Hf O Hf O Hf Hf O Hf O Hf Hf O O Hf O O O Hf O O O O O O Hf O O Hf O O Hf O O Hf O Hf O Hf O Hf Hf Hf O Hf O Hf O O O Hf O O O O O O O O O Hf O O Hf V O O O O O O O O O V O O O V V O La O O O V O V O La", "tags": "11100011100110011011101000011110000000100010011110101111001111101011100022111121112122111221121122212221122111211111211112212211121212112211111211111111111111111111111111", "positions_angstrom": [[3.886, 8.487, 14.526], [9.441, 0.795, 10.645], [0.617, 6.498, 10.763], [5.177, 0.056, 6.862], [10.236, 8.836, 7.248], [8.065, 0.122, 8.561], [2.889, 3.786, 12.321], [1.325, 10.377, 10.483], [6.572, 2.782, 11.337], [1.141, 4.42, 7.642], [4.697, 5.555, 5.682], [1.57, 3.498, 11.423], [4.489, 0.403, 13.501], [2.021, 5.082, 5.277], [1.091, 3.98, 6.075], [1.397, 7.775, 11.304], [4.132, 9.363, 13.157], [6.965, 6.523, 6.825], [9.047, 10.034, 9.698], [4.739, 4.03, 9.265], [0.994, 6.391, 9.206], [5.476, 10.496, 8.425], [7.975, 6.808, 9.186], [4.266, 1.364, 6.463], [8.49, 2.088, 6.832], [3.159, 6.142, 5.807], [2.283, 10.496, 5.492], [5.038, 1.076, 9.534], [1.006, 5.036, 11.34], [1.906, 2.516, 10.17], [5.683, 3.962, 10.615], [9.384, 10.019, 6.452], [2.674, 8.983, 6.005], [4.204, 9.258, 6.583], [2.622, 1.268, 6.475], [8.585, 3.684, 6.489], [8.774, 4.814, 7.669], [2.877, 6.382, 7.394], [2.224, 0.976, 9.696], [6.706, 0.15, 6.256], [2.934, 7.616, 5.123], [1.292, 8.655, 6.837], [0.113, 9.537, 12.8], [8.154, 0.487, 6.983], [1.854, 2.555, 5.897], [8.32, 8.945, 10.654], [3.264, 4.776, 9.387], [9.591, 10.358, 19.615], [4.563, 2.479, 8.862], [9.471, 7.399, 7.055], [3.647, 4.928, 13.263], [7.084, 4.106, 5.898], [7.041, 6.82, 11.659], [9.35, 1.966, 11.754], [6.213, 1.373, 10.588], [5.259, 8.501, 12.406], [10.009, 3.853, 5.642], [5.543, 4.683, 8.045], [2.744, 9.528, 12.443], [9.577, 6.66, 11.209], [8.191, 7.328, 10.686], [4.75, 5.874, 12.524], [1.316, 9.34, 11.766], [2.164, 1.002, 8.035], [5.894, 7.017, 12.792], [2.068, 5.464, 8.458], [0.25, 2.761, 12.028], [3.695, 0.541, 10.229], [6.225, 2.546, 12.91], [8.352, 6.4, 7.688], [6.032, 5.204, 6.572], [10.206, 9.215, 8.829], [9.563, 3.656, 23.165], [2.058, 10.517, 22.546], [10.314, 1.974, 21.077], [7.981, 2.205, 15.891], [7.53, 8.27, 17.142], [8.436, 5.614, 17.53], [3.5, 8.917, 22.995], [1.603, 6.742, 18.661], [7.913, 4.713, 21.312], [8.041, 8.925, 19.024], [10.142, 9.0, 24.81], [6.162, 3.951, 22.121], [2.088, 1.922, 24.471], [3.269, 1.88, 22.808], [7.252, 6.581, 16.148], [5.184, 6.014, 22.011], [10.094, 6.74, 17.552], [4.317, 3.699, 22.961], [8.875, 1.737, 22.96], [0.853, 10.662, 20.72], [0.782, 8.779, 20.855], [6.999, 5.073, 23.706], [6.186, 0.492, 21.925], [1.263, 10.54, 15.874], [9.954, 7.35, 22.924], [7.401, 8.063, 24.736], [6.125, 6.937, 23.785], [6.592, 9.466, 20.372], [10.068, 10.492, 22.67], [1.693, 3.872, 22.672], [2.169, 8.968, 24.625], [6.926, 2.407, 23.071], [8.453, 4.313, 14.074], [0.814, 7.243, 24.385], [1.912, 7.132, 22.686], [1.741, 10.439, 18.698], [5.52, 7.642, 20.776], [2.713, 5.133, 20.822], [2.081, 5.347, 24.694], [6.543, 1.826, 17.371], [10.462, 3.076, 15.008], [5.318, 2.05, 15.647], [8.922, 1.831, 19.398], [3.519, 8.19, 21.098], [8.908, 5.56, 22.926], [6.937, 6.932, 19.486], [0.806, 3.765, 20.747], [4.708, 2.576, 18.06], [1.316, 6.969, 20.752], [3.212, 5.493, 22.986], [0.7, 3.705, 24.366], [5.707, 4.301, 20.056], [8.571, 8.86, 23.331], [10.084, 1.74, 24.653], [4.328, 3.989, 16.445], [10.529, 5.553, 21.293], [6.506, 6.998, 14.271], [7.568, 10.653, 23.329], [3.93, 3.366, 19.811], [10.104, 5.531, 24.706], [3.422, 6.114, 16.176], [5.585, 8.708, 22.548], [7.599, 7.3, 22.282], [10.415, 2.101, 17.622], [4.13, 7.083, 24.046], [4.496, 0.341, 23.233], [2.453, 2.143, 20.884], [7.777, 1.467, 20.953], [7.63, 4.964, 19.37], [4.984, 2.028, 21.146], [9.507, 7.443, 19.254], [0.876, 10.59, 24.259], [1.475, 9.629, 17.244], [8.962, 1.488, 13.265], [2.512, 6.004, 13.819], [0.522, 5.059, 16.739], [2.66, 8.298, 16.851], [2.352, 3.068, 16.427], [9.598, 3.868, 19.501], [4.379, 7.456, 18.792], [9.233, 6.948, 15.47], [5.981, 5.062, 16.595], [5.806, 1.324, 14.149], [8.181, 2.996, 11.222], [7.454, 3.059, 18.493], [10.441, 8.797, 17.132], [3.241, 6.61, 17.994], [0.993, 3.369, 17.368], [1.111, 7.724, 14.889], [0.073, 5.379, 14.376], [1.778, 3.551, 18.914], [4.248, 4.113, 14.464], [6.918, 0.197, 14.453], [8.882, 2.777, 14.582], [3.716, 4.975, 18.254], [2.718, 7.386, 15.142], [7.555, 0.394, 18.166], [9.739, 9.505, 14.888]]}, "run_times": ["melt and quench of 2 cells with the learned potential PET-MAD, 64 runs (170 atoms): 3,049 to 9,246 s each on 4 vCPUs (AMD EPYC).", "r²SCAN relaxation, 128 runs (170 atoms): 120 to 1,245 s each on 16 vCPUs (AMD EPYC, Intel Xeon).", "HSE06 single point, 4 runs (170 atoms): 857 to 1,393 s each on 16 vCPUs (AMD EPYC, Intel Xeon)."]}